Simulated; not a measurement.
{"material": "amorphous SiO₂/largely crystalline HfO₂ with an oxide layer of 75% Y and 25% Ta", "family": "dipole layers between amorphous silica and largely crystalline hafnia", "design": {"dopant": "Y", "codopant": "Ta", "share": 25}, "added_cations_1e14_per_cm2": {"Ta": 1.81, "Y": 5.44}, "method": "Learned potentials made this structure. NEP89 quenched the two films, and PET-MAD relaxed them, and then, with every mass set to 25 u, melted the middle of the stack at 5000 K, held it at 3200 K for 4.5 ps, cooled it to 1400 K in 9 ps and then to 100 K, and relaxed it. r²SCAN at 500 eV (PAW, Γ point, dipole correction) then relaxed it for up to 12 steps, towards 0.12 eV/Å. Atoms tagged 0 stayed where the potentials put them, and those tagged 2 moved as one body. The undoped stacks' and crystalline oxides' values were calculated beforehand in the DFT code, with the same PAW files. A threshold shift is the vacuum step of a blank, which is the same stack with a layer of HfO₂, less this stack's.", "check_against_measurements": "This method missed its check: for six elements, differences between mean shifts were 0.32 V off, where 0.25 was allowed and predicting no change gives 0.44. That supports a large change's direction, and not its size. The other quantities are unchecked. Measured with Y alone, in other stacks: −0.14 V for 0.1 nm of its oxide, and −0.22 V for 0.7 nm (Zheng et al., IEEE Transactions on Electron Devices, 2022).", "limits": "There is no silicon channel, gate metal or fixed charge, and the layer was put at the interface by hand. The potentials have no explicit long-range electrostatics. PET-MAD's energies favour large dipoles more than r²SCAN's do, so it probably exaggerates differences between layers. The slab's free faces can set its gap. The melt's height is fixed by an assumed volume for each oxide, which the added thickness mostly repeats.", "note": "This is one small glass. Its step scatters from glass to glass by 0.6 to 1.2 V, depending on the layer, so only the mean of many is a prediction. A state's shares are as the DFT code divides it among the atoms, and another division would give other shares.", "zero_of_the_shifts": "The blank only adds HfO₂ to HfO₂, which should shift nothing, yet its vacuum step lies 0.26 ± 0.05 V from that of the stack with no layer, for an unknown cause. So the zero of these shifts is unsure by about that much, and those from the blank were mostly more negative than the measured ones. This layer's mean shift is negative from the blank and positive from the stack with no layer, so the calculation doesn't show which way it moves a threshold.", "threshold_shift_of_all_cells_V": {"mean": -0.205, "standard_error": 0.072, "cells": 128, "mean_from_the_stack_with_no_layer": 0.06}, "r2SCAN": {"vacuum_step_hafnia_less_silica_eV": -0.778, "slab_gap_eV": 4.203, "highest_filled_state_shares": {"O": 0.95, "Si": 0.0, "Hf": 0.05, "Y": 0.0, "Ta": 0.0}, "lowest_empty_state_shares": {"O": 0.44, "Si": 0.01, "Hf": 0.17, "Y": 0.05, "Ta": 0.33}, "threshold_shift_V": -0.793, "largest_force_left_eV_per_angstrom": 0.119, "dopants": {"Ta": {"effective_coordination_number": 4.51, "oxygen_bond_angstrom": 1.906, "share_of_its_oxygens_on_Si": 0.2, "share_of_its_oxygens_on_Hf": 0.5}, "Y": {"effective_coordination_number": 5.29, "oxygen_bond_angstrom": 2.26, "share_of_its_oxygens_on_Si": 0.37, "share_of_its_oxygens_on_Hf": 0.52}}, "Si_O_Si_bridges": 43, "oxygens_on_one_Si": 10, "O_O_bonds": 0}, "structure_from_the_learned_potentials": {"cell_angstrom": [10.5, 10.5, 29.0], "elements": "O Si Si O O Si Si O O Si O O O O O O Si Si O O O O O Si O O O O O Si O O Si Si Si O O O O O Si O Si O O Si O Si O O O O O O Si Si Si O Si O Si O O O O O Si Si Si O O O O O O O Hf O O Hf Hf O Hf O Hf O O Hf O O O Hf O O Hf O Hf O O Hf O O O O Hf O O O Hf Hf O O O Hf O Hf O Hf O O O Hf O Hf O Hf O O O Hf O O Hf O O Hf O Hf O O O Hf O O Y O Ta Y O O Y Y O O O O O O O O Y O O Y Ta O", "tags": "0111011010010010000011001111000001011000110100110100011000110100110110001221211212112121121222211112112222122112222121112112211212111221221121221111111111111111111111", "positions_angstrom": [[3.617, 1.126, 7.169], [9.508, 4.019, 15.867], [7.488, 0.844, 11.408], [8.014, 0.932, 9.907], [2.63, 7.328, 5.342], [7.436, 3.688, 10.881], [1.522, 1.246, 10.673], [6.095, 4.151, 5.579], [6.256, 9.471, 13.659], [1.507, 3.139, 5.965], [9.418, 0.23, 5.796], [1.815, 8.071, 9.784], [2.141, 4.634, 5.726], [0.182, 6.115, 5.788], [6.196, 3.123, 9.995], [10.441, 2.784, 5.632], [6.279, 2.517, 5.769], [1.749, 6.162, 6.118], [7.219, 9.412, 6.648], [8.988, 1.961, 7.719], [1.774, 10.237, 11.153], [7.68, 2.436, 11.962], [2.459, 2.173, 5.068], [8.832, 9.543, 6.748], [6.956, 4.899, 11.943], [4.071, 8.941, 10.452], [8.683, 4.222, 10.015], [7.819, 6.645, 10.161], [9.32, 8.074, 6.352], [2.61, 7.685, 8.438], [4.846, 8.746, 6.109], [6.202, 2.205, 7.368], [6.778, 5.261, 6.57], [7.788, 9.011, 13.23], [9.443, 6.507, 6.724], [0.118, 1.281, 9.818], [5.918, 0.488, 11.582], [1.699, 2.822, 7.56], [9.465, 6.393, 8.355], [7.808, 2.2, 5.318], [6.954, 6.52, 11.488], [5.47, 6.907, 11.006], [3.26, 8.761, 5.885], [10.281, 6.086, 10.932], [5.09, 1.649, 5.053], [9.194, 1.832, 6.094], [2.729, 1.696, 9.668], [2.534, 8.839, 11.036], [9.324, 9.931, 8.247], [9.152, 2.656, 16.704], [3.969, 6.852, 8.751], [2.619, 8.9, 7.363], [6.53, 4.688, 8.069], [3.762, 10.158, 13.176], [5.25, 0.151, 13.051], [3.077, 2.262, 8.196], [6.088, 8.315, 7.015], [6.265, 6.781, 6.525], [9.182, 5.824, 9.834], [1.546, 2.114, 12.038], [3.602, 1.123, 5.538], [2.99, 2.315, 14.904], [8.343, 5.433, 6.225], [1.749, 6.509, 7.726], [8.319, 10.2, 12.223], [8.355, 10.112, 16.924], [5.746, 3.326, 8.446], [9.312, 0.913, 8.929], [4.937, 7.758, 9.733], [5.972, 8.356, 8.648], [3.092, 10.142, 5.035], [4.138, 3.494, 8.296], [5.536, 1.479, 13.96], [0.269, 7.949, 21.941], [0.318, 9.7, 23.896], [0.993, 1.137, 18.017], [1.684, 9.698, 22.421], [4.273, 6.202, 20.2], [6.324, 0.844, 18.352], [6.932, 2.692, 22.44], [0.36, 7.886, 19.802], [5.521, 0.946, 21.951], [7.77, 6.268, 18.203], [2.952, 6.079, 16.349], [9.524, 4.442, 23.532], [4.025, 7.855, 18.192], [8.376, 9.696, 23.961], [2.298, 2.758, 18.581], [1.684, 9.78, 15.993], [8.044, 4.441, 22.153], [5.116, 4.668, 14.763], [6.932, 6.192, 22.439], [3.119, 9.696, 23.956], [8.378, 6.196, 23.961], [1.683, 2.697, 22.419], [7.211, 4.336, 18.433], [5.295, 8.076, 19.81], [6.715, 6.498, 16.444], [3.632, 1.431, 17.732], [6.936, 9.694, 22.435], [1.492, 9.689, 20.044], [6.621, 9.696, 20.408], [5.562, 2.692, 23.912], [5.517, 4.441, 21.953], [1.682, 6.198, 22.421], [2.798, 7.949, 22.137], [1.336, 7.495, 17.958], [8.047, 7.944, 22.148], [9.522, 7.944, 23.531], [5.528, 4.525, 19.803], [9.32, 7.069, 18.97], [5.518, 7.937, 21.953], [8.377, 2.691, 23.965], [9.525, 0.945, 23.53], [5.563, 6.19, 23.912], [4.578, 1.496, 15.909], [0.267, 4.447, 21.94], [5.087, 1.157, 19.902], [8.58, 4.171, 14.582], [6.791, 8.24, 18.287], [0.32, 2.698, 23.897], [0.944, 6.052, 16.409], [8.837, 1.38, 19.11], [4.266, 4.446, 23.534], [5.562, 9.694, 23.902], [2.937, 6.19, 18.697], [1.616, 6.391, 20.294], [2.801, 0.946, 22.135], [0.611, 4.13, 15.475], [4.266, 7.945, 23.534], [6.768, 6.259, 20.089], [4.694, 5.07, 17.926], [0.13, 0.812, 19.853], [2.797, 4.45, 22.137], [0.318, 6.196, 23.898], [7.534, 2.455, 17.935], [0.272, 0.952, 21.939], [4.267, 0.944, 23.532], [4.193, 9.875, 19.754], [1.366, 2.441, 20.271], [8.049, 0.944, 22.145], [7.896, 9.949, 18.854], [3.12, 2.697, 23.948], [3.12, 6.199, 23.953], [6.602, 8.78, 15.955], [6.554, 2.69, 20.251], [4.869, 5.918, 16.062], [2.911, 8.684, 14.551], [4.023, 2.964, 19.733], [7.594, 7.511, 12.583], [6.712, 3.394, 14.094], [2.793, 9.738, 17.927], [9.522, 9.546, 19.896], [1.719, 4.537, 13.155], [9.421, 5.381, 16.842], [1.775, 4.575, 18.055], [0.12, 1.719, 14.421], [2.313, 7.963, 12.384], [0.959, 7.123, 14.795], [4.675, 10.057, 16.071], [0.842, 6.363, 12.726], [8.54, 8.898, 14.609], [4.759, 7.549, 15.108], [10.293, 0.402, 16.074], [1.526, 2.813, 13.849], [6.296, 2.528, 16.256]]}, "structure_after_r2SCAN": {"cell_angstrom": [10.5, 10.5, 29.0], "elements": "O Si Si O O Si Si O O Si O O O O O O Si Si O O O O O Si O O O O O Si O O Si Si Si O O O O O Si O Si O O Si O Si O O O O O O Si Si Si O Si O Si O O O O O Si Si Si O O O O O O O Hf O O Hf Hf O Hf O Hf O O Hf O O O Hf O O Hf O Hf O O Hf O O O O Hf O O O Hf Hf O O O Hf O Hf O Hf O O O Hf O Hf O Hf O O O Hf O O Hf O O Hf O Hf O O O Hf O O Y O Ta Y O O Y Y O O O O O O O O Y O O Y Ta O", "tags": "0111011010010010000011001111000001011000110100110100011000110100110110001221211212112121121222211112112222122112222121112112211212111221221121221111111111111111111111", "positions_angstrom": [[3.617, 1.126, 7.169], [9.491, 4.225, 15.73], [7.48, 0.878, 11.356], [7.98, 0.956, 9.85], [2.63, 7.328, 5.342], [7.44, 3.693, 10.857], [1.506, 1.274, 10.66], [6.095, 4.151, 5.579], [6.229, 9.601, 13.576], [1.507, 3.139, 5.965], [9.418, 0.23, 5.796], [1.832, 8.082, 9.785], [2.141, 4.634, 5.726], [0.182, 6.115, 5.788], [6.192, 3.125, 9.991], [10.441, 2.784, 5.632], [6.279, 2.517, 5.769], [1.749, 6.162, 6.118], [7.219, 9.412, 6.648], [8.988, 1.961, 7.719], [1.749, 10.257, 11.116], [7.719, 2.452, 11.93], [2.459, 2.173, 5.068], [8.832, 9.543, 6.748], [6.94, 4.909, 11.897], [4.092, 8.982, 10.407], [8.672, 4.23, 9.982], [7.841, 6.669, 10.168], [9.32, 8.074, 6.352], [2.61, 7.685, 8.438], [4.846, 8.746, 6.109], [6.202, 2.205, 7.368], [6.778, 5.261, 6.57], [7.735, 9.051, 13.168], [9.443, 6.507, 6.724], [0.091, 1.297, 9.825], [5.899, 0.581, 11.506], [1.699, 2.822, 7.56], [9.465, 6.393, 8.355], [7.808, 2.2, 5.318], [6.933, 6.53, 11.462], [5.45, 6.891, 10.97], [3.26, 8.761, 5.885], [10.298, 6.062, 10.906], [5.09, 1.649, 5.053], [9.194, 1.832, 6.094], [2.72, 1.693, 9.656], [2.565, 8.894, 11.007], [9.324, 9.931, 8.247], [9.152, 2.888, 16.604], [3.969, 6.852, 8.751], [2.619, 8.9, 7.363], [6.53, 4.688, 8.069], [3.731, 10.279, 13.064], [5.22, 0.273, 12.971], [3.077, 2.262, 8.196], [6.088, 8.315, 7.015], [6.265, 6.781, 6.525], [9.182, 5.822, 9.827], [1.541, 2.162, 12.002], [3.602, 1.123, 5.538], [2.955, 2.429, 14.888], [8.343, 5.433, 6.225], [1.749, 6.509, 7.726], [8.292, 10.19, 12.123], [8.335, 10.35, 16.76], [5.746, 3.326, 8.446], [9.304, 0.914, 8.924], [4.931, 7.767, 9.719], [5.972, 8.356, 8.648], [3.092, 10.142, 5.035], [4.138, 3.494, 8.296], [5.494, 1.606, 13.877], [0.264, 8.199, 21.769], [0.313, 9.95, 23.724], [1.005, 1.362, 17.869], [1.679, 9.948, 22.249], [4.266, 6.43, 20.043], [6.322, 1.052, 18.18], [6.928, 2.942, 22.268], [0.347, 8.124, 19.643], [5.516, 1.196, 21.779], [7.767, 6.477, 18.049], [2.922, 6.327, 16.184], [9.519, 4.692, 23.36], [4.029, 8.066, 18.034], [8.371, 9.946, 23.79], [2.299, 2.986, 18.434], [1.655, 9.96, 15.876], [8.039, 4.691, 21.981], [5.074, 4.827, 14.625], [6.928, 6.442, 22.267], [3.114, 9.946, 23.784], [8.373, 6.446, 23.789], [1.678, 2.947, 22.247], [7.193, 4.564, 18.286], [5.295, 8.296, 19.652], [6.672, 6.676, 16.322], [3.663, 1.618, 17.671], [6.931, 9.944, 22.263], [1.491, 9.925, 19.889], [6.607, 9.953, 20.236], [5.558, 2.942, 23.74], [5.512, 4.691, 21.781], [1.677, 6.448, 22.249], [2.794, 8.199, 21.965], [1.328, 7.739, 17.806], [8.042, 8.194, 21.976], [9.518, 8.194, 23.359], [5.511, 4.748, 19.644], [9.326, 7.278, 18.8], [5.513, 8.187, 21.781], [8.372, 2.941, 23.793], [9.52, 1.195, 23.358], [5.558, 6.44, 23.74], [4.592, 1.65, 15.843], [0.262, 4.697, 21.768], [5.07, 1.37, 19.726], [8.53, 4.34, 14.466], [6.801, 8.458, 18.142], [0.315, 2.948, 23.725], [0.907, 6.276, 16.291], [8.84, 1.601, 18.973], [4.261, 4.696, 23.362], [5.557, 9.944, 23.73], [2.922, 6.422, 18.552], [1.61, 6.635, 20.13], [2.796, 1.196, 21.963], [0.586, 4.336, 15.313], [4.261, 8.195, 23.362], [6.758, 6.494, 19.926], [4.654, 5.268, 17.772], [0.13, 1.044, 19.698], [2.792, 4.7, 21.966], [0.314, 6.446, 23.726], [7.53, 2.681, 17.826], [0.267, 1.202, 21.768], [4.262, 1.194, 23.36], [4.19, 10.084, 19.606], [1.359, 2.689, 20.1], [8.044, 1.194, 21.973], [7.888, 10.174, 18.687], [3.115, 2.947, 23.776], [3.115, 6.449, 23.781], [6.56, 8.943, 15.852], [6.548, 2.904, 20.058], [4.84, 6.095, 15.914], [2.886, 8.824, 14.476], [4.013, 3.204, 19.598], [7.501, 7.54, 12.569], [6.672, 3.53, 14.005], [2.77, 9.942, 17.808], [9.531, 9.775, 19.698], [1.841, 4.619, 13.04], [9.398, 5.592, 16.688], [1.776, 4.793, 17.884], [0.063, 1.917, 14.32], [2.388, 8.013, 12.347], [0.912, 7.288, 14.647], [4.639, 10.22, 15.971], [0.92, 6.424, 12.633], [8.473, 8.942, 14.549], [4.761, 7.721, 14.96], [10.29, 0.616, 15.987], [1.531, 2.943, 13.787], [6.292, 2.729, 16.133]]}, "run_times": ["melt and quench of 2 cells with the learned potential PET-MAD, 64 runs (166 atoms): 3,038 to 5,411 s each on 4 vCPUs (AMD EPYC).", "r²SCAN relaxation, 128 runs (166 atoms): 117 to 782 s each on 16 vCPUs (AMD EPYC, Intel Xeon).", "HSE06 single point, 4 runs (166 atoms): 373 to 841 s each on 16 vCPUs (AMD EPYC, Intel Xeon)."]}